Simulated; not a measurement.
{"series": "Ions by the loss of F from MFBr, in the gas", "what_changes": "the central atom, M", "about": "These values are gathered from the members' own records, and the series may have further members that aren't given here. A pair of members is compared in the methods that have both. The methods disagree on it if two put it in opposite orders, each by more than any stated margin, and it's otherwise too close to tell if one is within that margin. Signs are counted likewise. A percentage is null where the mean size is within the margin. Agreement between methods doesn't show that they're right.", "quantities": [{"quantity": "the threshold at 0 K of dissociative attachment, with the electron on what is lost, in eV", "methods_and_checks": ["A threshold is the least energy that an electron has to bring for the parts at rest, with no barrier or resonance calculated, and a negative one means that the step gives out energy. Single points in PySCF, in a triple-zeta basis with diffuse functions (quadruple zeta for CCSD(T)), on ωB97X-D3(BJ) structures, with a shared spin–orbit shift and, unless the value is vertical, zero-point energy. A member may never have been made. Each ion has the lowest form that any start reached. Other isomers weren't searched for, and may lie lower. Thresholds of attachment aren't checked against measurements."], "members": [{"member": "e⁻ + ZnFBr → ZnBr + F⁻", "ωB97M-V": 1.79, "PBE0-D3(BJ)": 1.73, "r²SCAN-D4": 1.8, "B2GP-PLYP-D3(BJ)": 1.73, "CCSD(T)": 1.91}, {"member": "e⁻ + BFBr → BBr + F⁻", "ωB97M-V": 2.08, "PBE0-D3(BJ)": 2.44, "r²SCAN-D4": 2.56, "B2GP-PLYP-D3(BJ)": 2.22, "CCSD(T)": 2.01}, {"member": "e⁻ + AlFBr → AlBr + F⁻", "ωB97M-V": 1.12, "PBE0-D3(BJ)": 1.4, "r²SCAN-D4": 1.63, "B2GP-PLYP-D3(BJ)": 1.3, "CCSD(T)": 1.31}, {"member": "e⁻ + GaFBr → GaBr + F⁻", "ωB97M-V": -0.25, "PBE0-D3(BJ)": -0.11, "r²SCAN-D4": 0.05, "B2GP-PLYP-D3(BJ)": -0.21, "CCSD(T)": -0.21}, {"member": "e⁻ + InFBr → InBr + F⁻", "ωB97M-V": -0.56, "PBE0-D3(BJ)": -0.49, "r²SCAN-D4": -0.33, "B2GP-PLYP-D3(BJ)": -0.69, "CCSD(T)": -0.62}, {"member": "e⁻ + CFBr → CBr + F⁻", "ωB97M-V": 1.74, "PBE0-D3(BJ)": 1.72, "r²SCAN-D4": 1.71, "B2GP-PLYP-D3(BJ)": 1.53, "CCSD(T)": 1.59}, {"member": "e⁻ + SiFBr → SiBr + F⁻", "ωB97M-V": 3.0, "PBE0-D3(BJ)": 2.83, "r²SCAN-D4": 2.88, "B2GP-PLYP-D3(BJ)": 2.84, "CCSD(T)": 2.91}, {"member": "e⁻ + GeFBr → GeBr + F⁻", "ωB97M-V": 2.04, "PBE0-D3(BJ)": 2.02, "r²SCAN-D4": 2.1, "B2GP-PLYP-D3(BJ)": 2.0, "CCSD(T)": 2.03}, {"member": "e⁻ + SnFBr → SnBr + F⁻", "ωB97M-V": 1.69, "PBE0-D3(BJ)": 1.69, "r²SCAN-D4": 1.78, "B2GP-PLYP-D3(BJ)": 1.66, "CCSD(T)": 1.72}, {"member": "e⁻ + PFBr → PBr + F⁻", "ωB97M-V": 1.53, "PBE0-D3(BJ)": 1.48, "r²SCAN-D4": 1.5, "B2GP-PLYP-D3(BJ)": 1.36, "CCSD(T)": 1.38}, {"member": "e⁻ + AsFBr → AsBr + F⁻", "ωB97M-V": 1.0, "PBE0-D3(BJ)": 1.01, "r²SCAN-D4": 1.06, "B2GP-PLYP-D3(BJ)": 0.92, "CCSD(T)": 0.94}, {"member": "e⁻ + SbFBr → SbBr + F⁻", "ωB97M-V": 0.97, "PBE0-D3(BJ)": 0.99, "r²SCAN-D4": 1.06, "B2GP-PLYP-D3(BJ)": 0.92, "CCSD(T)": 0.96}, {"member": "e⁻ + SFBr → SBr + F⁻", "ωB97M-V": 0.17, "PBE0-D3(BJ)": 0.13, "r²SCAN-D4": 0.12, "B2GP-PLYP-D3(BJ)": -0.03, "CCSD(T)": 0.05}], "agreement": {"margin": 0.05, "all methods": {"on_each_member's_sign": {"agree": 11, "disagree": 0, "too_close_to_tell": 2}, "on_each_pair's_order": {"agree": 72, "disagree": 1, "too_close_to_tell": 5}}, "PBE0-D3(BJ) against ωB97M-V": {"on_each_member's_sign": {"agree": 13, "disagree": 0}, "on_each_pair's_order": {"agree": 73, "disagree": 0, "too_close_to_tell": 5}, "mean_difference": 0.04, "mean_absolute_difference_as_percent_of_the_mean_size": 6.9, "mean_absolute_difference_in_changes_between_members_as_percent_of_their_mean_size": 13.5}, "r²SCAN-D4 against ωB97M-V": {"on_each_member's_sign": {"agree": 12, "disagree": 0, "too_close_to_tell": 1}, "on_each_pair's_order": {"agree": 72, "disagree": 1, "too_close_to_tell": 5}, "mean_difference": 0.123, "mean_absolute_difference_as_percent_of_the_mean_size": 11.5, "mean_absolute_difference_in_changes_between_members_as_percent_of_their_mean_size": 19.4}, "B2GP-PLYP-D3(BJ) against ωB97M-V": {"on_each_member's_sign": {"agree": 12, "disagree": 0, "too_close_to_tell": 1}, "on_each_pair's_order": {"agree": 74, "disagree": 0, "too_close_to_tell": 4}, "mean_difference": -0.0592, "mean_absolute_difference_as_percent_of_the_mean_size": 8.3, "mean_absolute_difference_in_changes_between_members_as_percent_of_their_mean_size": 12.2}, "CCSD(T) against ωB97M-V": {"on_each_member's_sign": {"agree": 12, "disagree": 0, "too_close_to_tell": 1}, "on_each_pair's_order": {"agree": 74, "disagree": 0, "too_close_to_tell": 4}, "mean_difference": -0.0262, "mean_absolute_difference_as_percent_of_the_mean_size": 6.1, "mean_absolute_difference_in_changes_between_members_as_percent_of_their_mean_size": 10.1}}}, {"quantity": "the threshold at 0 K of dissociative ionisation, in eV", "methods_and_checks": ["A threshold is the least energy that an electron has to bring for the parts at rest, with no barrier or resonance calculated, and a negative one means that the step gives out energy. Single points in PySCF, in a triple-zeta basis with diffuse functions (quadruple zeta for CCSD(T)), on ωB97X-D3(BJ) structures, with a shared spin–orbit shift and, unless the value is vertical, zero-point energy. A member may never have been made. Each ion has the lowest form that any start reached. Other isomers weren't searched for, and may lie lower. The check that follows covers only the members that are marked as within it. On 16 measured thresholds of dissociative ionisation (of halomethanes, three hydrides and three carbonyls), ωB97M-V is off by a mean of 0.25 eV (2.1%), which passes the limit of 3% that was set beforehand, as do its trends."], "members": [{"member": "e⁻ + ZnFBr → ZnBr⁺ + F + 2 e⁻", "ωB97M-V": 13.77, "PBE0-D3(BJ)": 13.68, "r²SCAN-D4": 13.97, "B2GP-PLYP-D3(BJ)": 13.76, "CCSD(T)": 13.89}, {"member": "e⁻ + BFBr → BBr⁺ + F + 2 e⁻", "ωB97M-V": 15.11, "PBE0-D3(BJ)": 15.12, "r²SCAN-D4": 15.16, "B2GP-PLYP-D3(BJ)": 15.05, "CCSD(T)": 15.07}, {"member": "e⁻ + AlFBr → AlBr⁺ + F + 2 e⁻", "ωB97M-V": 13.55, "PBE0-D3(BJ)": 13.56, "r²SCAN-D4": 13.72, "B2GP-PLYP-D3(BJ)": 13.6, "CCSD(T)": 13.72}, {"member": "e⁻ + GaFBr → GaBr⁺ + F + 2 e⁻", "ωB97M-V": 12.68, "PBE0-D3(BJ)": 12.63, "r²SCAN-D4": 12.88, "B2GP-PLYP-D3(BJ)": 12.68, "CCSD(T)": 12.76}, {"member": "e⁻ + InFBr → InBr⁺ + F + 2 e⁻", "ωB97M-V": 11.98, "PBE0-D3(BJ)": 11.87, "r²SCAN-D4": 12.11, "B2GP-PLYP-D3(BJ)": 11.89, "CCSD(T)": 11.98}, {"member": "e⁻ + CFBr → CBr⁺ + F + 2 e⁻", "note": "It's within the check.", "ωB97M-V": 13.76, "PBE0-D3(BJ)": 13.86, "r²SCAN-D4": 13.93, "B2GP-PLYP-D3(BJ)": 13.6, "CCSD(T)": 13.57}, {"member": "e⁻ + SiFBr → SiBr⁺ + F + 2 e⁻", "ωB97M-V": 13.44, "PBE0-D3(BJ)": 13.45, "r²SCAN-D4": 13.6, "B2GP-PLYP-D3(BJ)": 13.43, "CCSD(T)": 13.52}, {"member": "e⁻ + GeFBr → GeBr⁺ + F + 2 e⁻", "ωB97M-V": 12.63, "PBE0-D3(BJ)": 12.58, "r²SCAN-D4": 12.78, "B2GP-PLYP-D3(BJ)": 12.61, "CCSD(T)": 12.68}, {"member": "e⁻ + SnFBr → SnBr⁺ + F + 2 e⁻", "ωB97M-V": 12.12, "PBE0-D3(BJ)": 12.02, "r²SCAN-D4": 12.23, "B2GP-PLYP-D3(BJ)": 12.06, "CCSD(T)": 12.15}, {"member": "e⁻ + PFBr → PBr⁺ + F + 2 e⁻", "ωB97M-V": 13.73, "PBE0-D3(BJ)": 13.75, "r²SCAN-D4": 13.87, "B2GP-PLYP-D3(BJ)": 13.66, "CCSD(T)": 13.69}, {"member": "e⁻ + AsFBr → AsBr⁺ + F + 2 e⁻", "ωB97M-V": 13.03, "PBE0-D3(BJ)": 13.01, "r²SCAN-D4": 13.18, "B2GP-PLYP-D3(BJ)": 12.97, "CCSD(T)": 13.02}, {"member": "e⁻ + SbFBr → SbBr⁺ + F + 2 e⁻", "ωB97M-V": 12.53, "PBE0-D3(BJ)": 12.46, "r²SCAN-D4": 12.65, "B2GP-PLYP-D3(BJ)": 12.46, "CCSD(T)": 12.54}, {"member": "e⁻ + SFBr → SBr⁺ + F + 2 e⁻", "ωB97M-V": 12.89, "PBE0-D3(BJ)": 12.66, "r²SCAN-D4": 12.65, "B2GP-PLYP-D3(BJ)": 12.62, "CCSD(T)": 12.77}], "agreement": {"margin": 0.05, "all methods": {"on_each_member's_sign": {"agree": 13, "disagree": 0}, "on_each_pair's_order": {"agree": 68, "disagree": 6, "too_close_to_tell": 4}}, "PBE0-D3(BJ) against ωB97M-V": {"on_each_member's_sign": {"agree": 13, "disagree": 0}, "on_each_pair's_order": {"agree": 73, "disagree": 0, "too_close_to_tell": 5}, "mean_difference": -0.0438, "mean_absolute_difference_as_percent_of_the_mean_size": 0.5, "mean_absolute_difference_in_changes_between_members_as_percent_of_their_mean_size": 9.5}, "r²SCAN-D4 against ωB97M-V": {"on_each_member's_sign": {"agree": 13, "disagree": 0}, "on_each_pair's_order": {"agree": 71, "disagree": 2, "too_close_to_tell": 5}, "mean_difference": 0.116, "mean_absolute_difference_as_percent_of_the_mean_size": 1.2, "mean_absolute_difference_in_changes_between_members_as_percent_of_their_mean_size": 10.3}, "B2GP-PLYP-D3(BJ) against ωB97M-V": {"on_each_member's_sign": {"agree": 13, "disagree": 0}, "on_each_pair's_order": {"agree": 71, "disagree": 1, "too_close_to_tell": 6}, "mean_difference": -0.0638, "mean_absolute_difference_as_percent_of_the_mean_size": 0.5, "mean_absolute_difference_in_changes_between_members_as_percent_of_their_mean_size": 8.8}, "CCSD(T) against ωB97M-V": {"on_each_member's_sign": {"agree": 13, "disagree": 0}, "on_each_pair's_order": {"agree": 70, "disagree": 1, "too_close_to_tell": 7}, "mean_difference": 0.0108, "mean_absolute_difference_as_percent_of_the_mean_size": 0.5, "mean_absolute_difference_in_changes_between_members_as_percent_of_their_mean_size": 11.6}}}, {"quantity": "the threshold at 0 K of dissociative attachment, with the electron on what remains, in eV", "methods_and_checks": ["A threshold is the least energy that an electron has to bring for the parts at rest, with no barrier or resonance calculated, and a negative one means that the step gives out energy. Single points in PySCF, in a triple-zeta basis with diffuse functions (quadruple zeta for CCSD(T)), on ωB97X-D3(BJ) structures, with a shared spin–orbit shift and, unless the value is vertical, zero-point energy. A member may never have been made. Each ion has the lowest form that any start reached. Other isomers weren't searched for, and may lie lower. Thresholds of attachment aren't checked against measurements."], "members": [{"member": "e⁻ + ZnFBr → ZnBr⁻ + F", "ωB97M-V": 2.89, "PBE0-D3(BJ)": 2.81, "r²SCAN-D4": 2.96, "B2GP-PLYP-D3(BJ)": 2.9, "CCSD(T)": 3.02}, {"member": "e⁻ + BFBr → BBr⁻ + F", "ωB97M-V": 5.28, "PBE0-D3(BJ)": 5.3, "r²SCAN-D4": 5.41, "B2GP-PLYP-D3(BJ)": 5.36, "CCSD(T)": 5.19}, {"member": "e⁻ + AlFBr → AlBr⁻ + F", "ωB97M-V": 4.32, "PBE0-D3(BJ)": 4.22, "r²SCAN-D4": 4.48, "B2GP-PLYP-D3(BJ)": 4.43, "CCSD(T)": 4.38}, {"member": "e⁻ + GaFBr → GaBr⁻ + F", "ωB97M-V": 2.8, "PBE0-D3(BJ)": 2.73, "r²SCAN-D4": 2.9, "B2GP-PLYP-D3(BJ)": 2.87, "CCSD(T)": 2.82}, {"member": "e⁻ + InFBr → InBr⁻ + F", "ωB97M-V": 2.24, "PBE0-D3(BJ)": 2.13, "r²SCAN-D4": 2.31, "B2GP-PLYP-D3(BJ)": 2.16, "CCSD(T)": 2.18}, {"member": "e⁻ + CFBr → CBr⁻ + F", "ωB97M-V": 3.62, "PBE0-D3(BJ)": 3.4, "r²SCAN-D4": 3.37, "B2GP-PLYP-D3(BJ)": 3.42, "CCSD(T)": 3.48}, {"member": "e⁻ + SiFBr → SiBr⁻ + F", "ωB97M-V": 5.1, "PBE0-D3(BJ)": 4.64, "r²SCAN-D4": 4.7, "B2GP-PLYP-D3(BJ)": 4.91, "CCSD(T)": 4.9}, {"member": "e⁻ + GeFBr → GeBr⁻ + F", "ωB97M-V": 4.06, "PBE0-D3(BJ)": 3.83, "r²SCAN-D4": 3.91, "B2GP-PLYP-D3(BJ)": 4.03, "CCSD(T)": 3.98}, {"member": "e⁻ + SnFBr → SnBr⁻ + F", "ωB97M-V": 3.65, "PBE0-D3(BJ)": 3.47, "r²SCAN-D4": 3.57, "B2GP-PLYP-D3(BJ)": 3.65, "CCSD(T)": 3.62}, {"member": "e⁻ + PFBr → PBr⁻ + F", "ωB97M-V": 3.56, "PBE0-D3(BJ)": 3.49, "r²SCAN-D4": 3.61, "B2GP-PLYP-D3(BJ)": 3.52, "CCSD(T)": 3.45}, {"member": "e⁻ + AsFBr → AsBr⁻ + F", "ωB97M-V": 2.93, "PBE0-D3(BJ)": 2.91, "r²SCAN-D4": 3.04, "B2GP-PLYP-D3(BJ)": 2.96, "CCSD(T)": 2.9}, {"member": "e⁻ + SbFBr → SbBr⁻ + F", "ωB97M-V": 2.69, "PBE0-D3(BJ)": 2.66, "r²SCAN-D4": 2.83, "B2GP-PLYP-D3(BJ)": 2.75, "CCSD(T)": 2.72}, {"member": "e⁻ + SFBr → SBr⁻ + F", "ωB97M-V": 0.99, "PBE0-D3(BJ)": 0.95, "r²SCAN-D4": 1.04, "B2GP-PLYP-D3(BJ)": 0.88, "CCSD(T)": 0.86}], "agreement": {"margin": 0.05, "all methods": {"on_each_member's_sign": {"agree": 13, "disagree": 0}, "on_each_pair's_order": {"agree": 73, "disagree": 2, "too_close_to_tell": 3}}, "PBE0-D3(BJ) against ωB97M-V": {"on_each_member's_sign": {"agree": 13, "disagree": 0}, "on_each_pair's_order": {"agree": 74, "disagree": 1, "too_close_to_tell": 3}, "mean_difference": -0.122, "mean_absolute_difference_as_percent_of_the_mean_size": 3.7, "mean_absolute_difference_in_changes_between_members_as_percent_of_their_mean_size": 9.9}, "r²SCAN-D4 against ωB97M-V": {"on_each_member's_sign": {"agree": 13, "disagree": 0}, "on_each_pair's_order": {"agree": 74, "disagree": 1, "too_close_to_tell": 3}, "mean_difference": 0.0, "mean_absolute_difference_as_percent_of_the_mean_size": 4.0, "mean_absolute_difference_in_changes_between_members_as_percent_of_their_mean_size": 13.5}, "B2GP-PLYP-D3(BJ) against ωB97M-V": {"on_each_member's_sign": {"agree": 13, "disagree": 0}, "on_each_pair's_order": {"agree": 74, "disagree": 1, "too_close_to_tell": 3}, "mean_difference": -0.0223, "mean_absolute_difference_as_percent_of_the_mean_size": 2.3, "mean_absolute_difference_in_changes_between_members_as_percent_of_their_mean_size": 8.6}, "CCSD(T) against ωB97M-V": {"on_each_member's_sign": {"agree": 13, "disagree": 0}, "on_each_pair's_order": {"agree": 75, "disagree": 0, "too_close_to_tell": 3}, "mean_difference": -0.0485, "mean_absolute_difference_as_percent_of_the_mean_size": 2.5, "mean_absolute_difference_in_changes_between_members_as_percent_of_their_mean_size": 8.0}}}]}